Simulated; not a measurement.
{"formula": "C12H12NaO12Sm", "space_group": "C222_1", "property": "effective masses", "method": {"name": "r²SCAN+rVV10 without spin–orbit coupling or phonons, as the bare bands' conductivity masses, averaged over each edge's carriers at 300 K", "program": "Our DFT code and BoltzTraP2 26.3.1"}, "notes": ["The layers lie in the ac plane.", "A carrier's mass is the harmonic mean over directions.", "The distance to the next band is the least at one k-point, among the states within 0.1 eV of the edge.", "A density-of-states mass gives the effective density of states at 300 K, and can lie under the conductivity mass where a band isn't parabolic.", "Real 4f levels, which are left out, can lie within the gap, and then take the place of a band edge.", "Values are capped at 50 mₑ. A heavier mass is only rough, and the interpolation's noise can make it far too light.", "Coordinates of k are in the reciprocal axes of the conventional cell.", "The remaining notes are on the crystal's structure and ground state.", "Sm is calculated as trivalent, with its 4f electrons held in the core, so their moment and levels are left out. Its PAW file is pslibrary's, regenerated with an added f projector that was set by agreement with VASP.", "Sm's empty 4f level may really lie below the conduction band, and narrow the gap.", "The gap in r²SCAN+rVV10 is usually too narrow, unless a real 4f level lies inside it."], "caution": "Some of these results are doubtful; see the notes after them.", "structure": {"cell": {"a": 6.821, "b": 30.439, "c": 7.487}, "sites": [["Na", "4b", 0, 0.1398, 0.25], ["Sm", "4b", 0, 0.6946, 0.25], ["H", "8c", 0.1186, 0.1042, 0.5967], ["H", "8c", 0.1085, 0.0996, 0.9113], ["H", "8c", 0.1127, 0.3483, 0.3759], ["H", "8c", 0.2221, 0.2891, 0.2281], ["H", "8c", 0.1866, 0.0322, 0.7664], ["H", "8c", 0.1866, 0.0495, 0.2368], ["C", "4b", 0, 0.4139, 0.25], ["C", "4b", 0, 0.4629, 0.25], ["C", "4b", 0, 0.5541, 0.25], ["C", "4b", 0, 0.6028, 0.25], ["C", "8c", 0.0913, 0.2852, 0.3112], ["C", "8c", 0.1044, 0.2422, 0.4131], ["C", "8c", 0.1773, 0.4687, 0.7425], ["C", "8c", 0.1769, 0.4859, 0.2589], ["O", "8c", 0.009, 0.101, 0.5156], ["O", "8c", 0.0383, 0.2414, 0.5687], ["O", "8c", 0.0795, 0.3198, 0.4375], ["O", "8c", 0.1595, 0.3937, 0.2804], ["O", "8c", 0.1615, 0.3764, 0.7489], ["O", "8c", 0.1774, 0.2093, 0.3343]], "relaxed_in": "r²SCAN+rVV10", "starting_structure": "a measured one from the Crystallography Open Database"}, "values": {"electron_mass_mₑ": 3.4, "electron_masses_by_direction_mₑ": {"along c": 1.8, "along a": 3.4, "along b": "over 50"}, "electron_mass_within_layers_mₑ": 2.3, "electron_density_of_states_mass_mₑ": 3.1, "effective_density_of_conduction_states_at_300_K_per_cm3": 1.4e+20, "conduction_bottom_at": "zone-boundary point k = (0, 1, 0)", "distance_to_the_next_conduction_band_eV": 0.54, "hole_mass_mₑ": 3.1, "hole_masses_by_direction_mₑ": {"along c": 1.1, "along a": "over 50", "along b": "over 50"}, "hole_mass_within_layers_mₑ": 2.1, "hole_density_of_states_mass_mₑ": 5.5, "effective_density_of_valence_states_at_300_K_per_cm3": 3.2e+20, "valence_top_at": "zone-boundary point k = (0, 1, 0)", "distance_to_the_next_valence_band_eV": 0.24}, "ground_state": {"method": "r²SCAN+rVV10", "program": "our DFT code", "energy_above_hull_meV_per_atom": 138, "magnetic_order_without_4f_moments": "none"}, "notes_on_the_results": {"notes": ["Electrons, whose edge lies at the zone-boundary point k = (0, 1, 0): 1.76 mₑ along c, 3.38 along a and 100 along b, with a harmonic mean of 3.43. Within the layers the mass runs from 1.76 mₑ along c to 3.38 along a, with a harmonic mean of 2.31. Their density-of-states mass, with all bands and valleys, is 3.08 mₑ. At the edge's own wavevector, the next band lies 0.77 eV higher. Among the states within 0.1 eV of the edge, that vertical distance falls to about 0.54 eV.", "Holes, whose edge lies at the zone-boundary point k = (0, 1, 0): 1.05 mₑ along c, 95 along a and 91000 along b, with a harmonic mean of 3.13. Within the layers the mass runs from 1.05 mₑ along c to 95 along a, with a harmonic mean of 2.09, or 2.07 with the heavier counted as 50. Their density-of-states mass, with all bands and valleys, is 5.51 mₑ. At the edge's own wavevector, the next band lies 0.29 eV lower. Among the states within 0.1 eV of the edge, that vertical distance falls to about 0.24 eV."], "on_the_method": {"known_error": "We have no test on bands as narrow as its electrons' and holes', whose masses depend strongly on the functional, and whose real carriers often hop as small polarons."}}, "run_times": {"this_property": ["Our DFT code, r²SCAN+rVV10 single point with band energies, 6 runs (76 atoms, 15 k-points): from 14 s (bands at 1 k-point) to 4.3 min (bands at 320 k-points) on 16 vCPUs (AMD EPYC), summing to 11 min.", "BoltzTraP2, band interpolation and Boltzmann transport (76 atoms, 6 bands, 247 irreducible k-points): 3 s on 4 vCPUs (AMD EPYC).", "Together these used 3.0 vCPU-hours."]}}